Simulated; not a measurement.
{"formula": "Fr3TiF6", "space_group": "Immm", "property": "magnetic ground state among collinear orders", "method": {"name": "r²SCAN+U (U = 1.4 eV on Ti)", "program": "dft", "known_error": "On oxides and halides with a U in our tests, it told rightly whether a magnet has a net moment or is an antiferromagnet in 158 of 184, missed measured ordered moments by 0.3 μB on average, and gave an order to 10 of 11 that really have none."}, "notes": ["The moments are spins alone, and a site's is that within a sphere whose radius is about 0.4 of its atom's shortest bond.", "The values with spin–orbit coupling rest on a further run, with no atom moved and the spins started along c. All the others leave it out.", "Nearly all the compounds of Fr from which the hull is built are copies of like elements' compounds, so a missing competing phase is likelier than usual.", "In our tests on five chlorides and bromides, the gap in r²SCAN with a U was up to 1.5 eV too narrow. We have tested no fluoride, whose gap may be several eV too narrow.", "A U can give moments to a compound with one d electron that really has none, as it does the metal SrVO₃, and VO₂, whose ions really pair.", "With a U, an order of the d orbitals can distort a crystal far more than it really does."], "caution": "Some of these results are doubtful; see the notes after them.", "values": {"magnetic_order": "ferromagnetic", "kind_of_order_is_decided_in_this_method": false, "net_moment_μB_per_formula_unit": 1.0, "magnetisation_T": 0.051, "site_moments_μB": {"Ti": 0.72}, "with_spin_orbit": {"sizes_of_spin_moments_μB": {"Ti": 0.72}, "net_spin_moment_μB_per_formula_unit": 1.0}, "without_it_on_the_same_k_points": {"sizes_of_spin_moments_μB": {"Ti": 0.72}, "net_spin_moment_μB_per_formula_unit": 1.0}, "list_of_orders": [{"order": "spins opposed in all of the Ti–Ti pairs at 6.76 Å, half at 6.88 Å and none at 6.95 Å", "energy_meV_per_magnetic_atom": -0.1}, {"order": "spins opposed in all of the Ti–Ti pairs at 6.76 Å, half at 6.88 Å and all at 6.95 Å", "energy_meV_per_magnetic_atom": -0.1}, {"order": "spins opposed in none of the Ti–Ti pairs at 6.76 Å, half at 6.88 Å and all at 6.95 Å", "energy_meV_per_magnetic_atom": -0.1}, {"order": "spins opposed in none of the Ti–Ti pairs at 6.76 Å, all at 6.88 Å and none at 6.95 Å", "energy_meV_per_magnetic_atom": 0.0}, {"order": "parallel spins", "energy_meV_per_magnetic_atom": 0}]}, "structure": {"cell": {"a": 6.756, "b": 6.947, "c": 9.762}, "sites": [["Fr", "2a", 0, 0, 0], ["Fr", "4j", 0.5, 0, 0.2534], ["Ti", "2c", 0.5, 0.5, 0], ["F", "4i", 0, 0, 0.2942], ["F", "8n", 0.298, 0.2954, 0]], "relaxed_in": "r²SCAN+U (U = 1.4 eV on Ti)", "starting_structure": "a guess, made by putting other elements into another crystal's structure, with its cell estimated from like compounds, by learned potentials and a fit to DFT's volumes"}, "ground_state": {"method": "r²SCAN+U", "program": "dft", "energy_above_hull_meV_per_atom": 0}, "notes_on_the_results": {"notes": ["By their coarse meshes of k-points, the list's energies can be several meV off.", "The lowest orders that were compared lie within 1 meV per magnetic atom of each other, so in this method the crystal would order only below about 10 K, if at all, unless other pairs of spins couple more strongly.", "The crystal's relaxation began in space group Fm-3m with 10 atoms in the primitive cell, and didn't keep that symmetry.", "The magnetic order is undecided, since the lowest states are too close to rank with confidence. One of them has opposed spins and no net moment, and the values are for another.", "This is the lowest state found from six collinear starts. The list's distances and energies, per Ti, are from rougher runs with fewer k-points, on the structure relaxed from parallel spins. With the full k-points, and relaxed only where that promised a gain, the best other state lies within 0.1 meV per Ti of it. The list leaves out the state without moments, which lies at +1064.", "The electrons with a U may settle in several states, and this is the lowest that a search found in this cell. The orbitals with a U have less symmetry than the starting structure, and the atoms were free to follow. A run that starts from free atoms' orbitals, with high parallel spins, ends instead in a metal. That lies 65 meV per atom above the lowest state that a search of the orbitals finds, with both on a starting guess that a learned potential had relaxed and DFT hadn't."]}}